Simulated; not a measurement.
{"formula": "CdAlSbS", "space_group": "R3m", "property": "surface energy and band edges", "of": {"face": "(0 1 -1 8)", "terminations": ["AlSb, with CdS at 0.19 Å beneath it as cut", "CdS, with AlSb at 0.19 Å beneath it as cut"]}, "method": {"name": "r²SCAN+rVV10 on a slab", "program": "dft"}, "notes": ["The cut breaks 2.0 Al–S (2.29 Å), 2.0 Al–Sb (2.62 Å), 2.0 Cd–S (2.62 Å) and 2.0 Cd–Sb (2.76 Å) bonds per nm², for the two new faces together.", "The slab's two sides differ, so its energy and stress are their means, and any pair of numbers is in the order of the terminations.", "The slab is bare and stoichiometric. A learned potential (PET-OMat) chose its cut.", "The values leave out spin–orbit coupling.", "The remaining notes are on the crystal's structure and ground state.", "Without spin–orbit coupling, a narrow gap in r²SCAN+rVV10 of a compound of Sb, Te, Hg or Tl can be too wide as well as too narrow.", "With spin–orbit coupling a gap in r²SCAN+rVV10 is usually too narrow, so it needn't be nearer the real one than the gap without."], "caution": "Some of these results are doubtful; see the notes after them.", "structure": {"cell": {"a": 4.267, "c": 20.548}, "sites": [["Cd", "3a", 0, 0, 0], ["Al", "3a", 0, 0, 0.4883], ["Sb", "3a", 0, 0, 0.8657], ["S", "3a", 0, 0, 0.3769]], "relaxed_in": "r²SCAN+rVV10", "starting_structure": "a calculated one, made by putting other elements into a structure from the Materials Project or the Crystallography Open Database and relaxing it with the learned potential PET-OMat", "slab": {"atoms": 40, "thickness_A": 21.1, "surface_cell": {"a": 4.27, "b": 12.0, "gamma": 90.0}}}, "values": {"mean_surface_energy_J_per_m2": null, "ionisation_energy_eV": null, "electron_affinity_eV": null}, "ground_state": {"method": "r²SCAN+rVV10", "program": "dft", "energy_above_hull_meV_per_atom": 36, "magnetic_order": "none"}, "notes_on_the_results": {"notes": ["As cut, the slab has an electric field inside, from a polar cut or from charge that passes between its sides, and it wasn't relaxed. Another termination of this face needn't have one. Such a field tilts a slab's levels, and makes its energy depend on its thickness. So its figures are unreliable, and none is given as a value."], "on_the_method": {"known_error": "None applies, since it gives no value."}}, "run_times": {"this_property": ["The learned potential PET-OMat, first guess at the structure, which DFT may not use (4 atoms): 10 s on 4 vCPUs (Intel Xeon).", "The learned potential PET-OMat, screening and relaxations of candidate slabs, 4 runs (at most 128 atoms): from 37 s (1 face) to 2.2 min (12 faces) on 16 vCPUs, summing to 4.6 min.", "r²SCAN+rVV10 relaxation in a fixed cell (28 atoms, 12 k-points, cell with vacuum, 5 steps): 43 s on 16 vCPUs (AMD EPYC).", "r²SCAN+rVV10 single point (28 atoms, 16 k-points, cell with vacuum): 20 s on 16 vCPUs (AMD EPYC).", "r²SCAN+rVV10 single point, 3 runs (4 atoms): from 7 s (256 k-points) to 66 s (1,872 k-points) on 4 vCPUs, summing to 82 s.", "r²SCAN+rVV10 relaxation in a fixed cell, 6 runs (cell with vacuum): from 24 s (16 atoms, 36 k-points, 7 steps) to 5.0 min (80 atoms, 18 k-points, 6 steps) on 16 vCPUs (AMD EPYC), summing to 11 min.", "r²SCAN+rVV10 single point, 18 runs: from 12 s (16 atoms, 28 k-points, cell with vacuum) to 3.6 min (80 atoms, 39 k-points, cell with vacuum) on 16 vCPUs (AMD EPYC), summing to 20 min.", "r²SCAN+rVV10 single point, 4 runs: from 15 s (4 atoms, 280 k-points) to 67 s (4 atoms, 1,872 k-points) on 4 vCPUs (AMD EPYC), summing to 1.9 min.", "r²SCAN+rVV10 single point with band energies, 3 runs (cell with vacuum): from 50 s (24 atoms, 28 k-points, bands at 32 k-points) to 5.5 min (80 atoms, 39 k-points, bands at 15 k-points) on 16 vCPUs (AMD EPYC), summing to 7.3 min.", "r²SCAN+rVV10 single point with band energies (4 atoms, 196 k-points, bands at 1 k-point): 7 s on 4 vCPUs (AMD EPYC).", "HSE06 single point with band energies (4 atoms, 196 k-points, bands at 1 k-point): 28 s on 16 vCPUs (AMD EPYC).", "HSE06 single point, 3 runs (cell with vacuum): from 49 s (16 atoms, 16 k-points) to 4.3 min (56 atoms, 5 k-points) on 16 vCPUs (AMD EPYC), summing to 6.7 min.", "Together these used 14 vCPU-hours.", "These runs were for 5 cuts of its faces together."]}}